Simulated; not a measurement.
{"formula": "Fr3Rb(TeO3)2", "space_group": "P-3m1", "property": "spin–orbit splittings at the band edges", "method": {"name": "r²SCAN with spin–orbit coupling", "program": "dft", "known_error": "In our tests on 11 semiconductors with no atom heavier than tellurium, r²SCAN's split-off energies were typically 5% under the measured ones (in Carrier and Wei, arXiv:cond-mat/0403409), while its gaps are usually too narrow, and its spin splittings have had only one test against measurement (Sakano et al., arXiv:1205.3005)."}, "notes": ["The bands, and so the gap, were made self-consistent with spin–orbit coupling, with no atom moved.", "The crystal has an inversion, which with time reversal keeps every level twofold, so no band's spins are split.", "Coordinates of k are in the reciprocal axes of the conventional cell.", "The remaining notes are on the crystal's structure and ground state.", "Nearly all the compounds of Fr from which the hull is built are copies of like elements' compounds, so a missing competing phase is likelier than usual.", "The gap in r²SCAN+rVV10 is typically 20 to 30% too narrow, by our tests."], "structure": {"cell": {"a": 6.677, "c": 8.019}, "sites": [["Fr", "1a", 0, 0, 0], ["Fr", "2d", "1/3", "2/3", 0.3557], ["Rb", "1b", 0, 0, 0.5], ["Te", "2d", "1/3", "2/3", 0.8243], ["O", "6i", 0.1903, 0.8097, 0.7191]], "relaxed_in": "r²SCAN+rVV10", "starting_structure": "a guess, made by putting other elements into another crystal's structure, with its cell estimated from like compounds, by learned potentials and a fit to DFT's volumes"}, "values": {"r²SCAN_gap_without_the_coupling_eV": 3.76, "r²SCAN_gap_with_the_coupling_eV": 3.74, "valence_top_at": "near k = (0, 0.39, 0.48)", "conduction_bottom_at": "K", "valence_spin_splitting_meV": 0, "valence_spin_splitting_coefficient_α_eV_Å": 0, "conduction_spin_splitting_meV": 0, "conduction_spin_splitting_coefficient_α_eV_Å": 0}, "ground_state": {"method": "r²SCAN+rVV10", "program": "dft", "energy_above_hull_meV_per_atom": 0, "magnetic_order": "none"}, "notes_on_the_results": {"notes": ["Without the coupling, neither edge is a threefold level that lies clear of the other bands, so no split-off energy is given.", "The remaining notes are on the crystal's structure and ground state.", "The crystal's relaxation began in space group P321 with 12 atoms in the primitive cell, and ended within 0.03 Å of the higher symmetry of space group P-3m1."]}, "run_times": {"this_property": ["r²SCAN single point, 2 runs (12 atoms): 15 s (36 k-points) and 34 s (144 k-points) on 4 vCPUs (Intel Xeon).", "r²SCAN single point with band energies, 3 runs (12 atoms, 36 k-points): from 36 s (bands at 39 k-points) to 42 s (bands at 57 k-points) on 4 vCPUs (Intel Xeon), summing to 1.9 min.", "r²SCAN+SOC single point with band energies (12 atoms, 36 k-points, with a search for the band edges over many further k-points): 4.1 min on 16 vCPUs (AMD EPYC).", "Together these used 77 vCPU-minutes."]}}